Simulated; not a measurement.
{"title": "Rh dissolved in W₂C", "series": ["Guests in W₂C, between the sites", "Guests in W₂C, on the C site", "Guests in W₂C, on the W site", "Rh in conducting carbides, between the sites", "Rh in conducting carbides, on a metal's site", "Rh in conducting carbides, on a non-metal's site"], "method": "Plane-wave PAW DFT in our DFT code, in a neutral periodic cell of the ideal crystal, of fixed size, at 0 K, with no zero-point energy or spin–orbit coupling. The learned potential PET-OMat-S 1.0 proposed starting structures, and gives none of the values. r²SCAN relaxed them with quicker settings: a 2×2×2 k-mesh, a smearing of 0.2 eV, coarser grids, larger cores for a host's late metals, and plane waves that fade out around 390 eV. r²SCAN's energies are single points at those structures, on a 6×6×6 mesh (interpolated from a coarser one) with that cutoff at 450 eV and a search for lower electronic and magnetic states, and are extrapolated from a smearing of 0.1 eV to none. PBEsol, RPBE and optB86b-vdW gave single points on the coarse mesh, with spin only where r²SCAN has moments and with those structures stretched to each one's own lattice, and take r²SCAN's correction for the mesh.", "definitions": "A solution energy is that of putting one guest atom in the crystal, and is positive where that costs energy. The guest comes from face-centred cubic Rh. A removed host atom goes to a reservoir at either of two limits. Each is where the host meets that pure element (body-centred cubic W; diamond) or, if that comes first, where the other element's vacancies cost nothing. Each method has its own limits, which are named as in r²SCAN. These are outer bounds, which ignore antisites, the host's other compounds and any that the guest would form. A relaxation volume is by how much the defect would swell the crystal at a fixed shape (which the bulk modulus also assumes), from the cell's pressure. The strain energy is roughly what that swelling would take off the solution energy, and hasn't been taken off. A route's highest saddle includes the making of any vacancy, and so is its activation energy in equilibrium, along its easiest direction. Routes and sites that aren't listed aren't compared, and may be lower.", "known_errors": "These solution energies haven't been checked against measurements. Interstitials' barriers in compounds haven't been checked against measurements. In compounds, activation energies were on average 51% off the measured ones, and 9 of 10 were too high. That misses our mark for the values. In tests, a final mesh 1.6 times as dense moved 9 solution energies by 0.03 eV on average (0.9% of their size, and 0.06 eV at most). Cells of twice the size moved 15 solution energies by 0.05 eV on average (1.4% of their size, and 0.19 eV at most). VASP in our DFT code's place moved 9 solution energies by 0.01 eV on average (0.3% of their size, and 0.03 eV at most).", "host": {"name": "W₂C", "structure": "ε-Fe₂N type, a hexagonal metal with half its octahedral holes filled", "space_group": "P-31m (162)", "r²SCAN lattice constants, Å": [5.226, 5.226, 4.745], "r²SCAN bulk modulus, GPa": 352, "supercell": "108 sites, at least 11.48 Å from their images", "formation energy, eV per atom": {"r²SCAN": -0.03, "PBEsol": -0.08, "RPBE": -0.05, "optB86b-vdW": -0.07}, "r²SCAN mean Bader charges, e": {"W": 0.89, "C": -1.78}, "r²SCAN chemical potentials, in eV from the pure elements'": {"W-rich": {"W": 0.0, "C": -0.08}, "C-rich": {"W": -0.04, "C": 0.0}}}, "sites": {"on the W site": {"solution energy, eV": {"against pure W": {"r²SCAN": 0.58, "PBEsol": 0.72, "RPBE": 0.6, "optB86b-vdW": 0.68}, "W-rich": {"r²SCAN": 0.58, "PBEsol": 0.71, "RPBE": 0.57, "optB86b-vdW": 0.66}, "C-rich": {"r²SCAN": 0.54, "PBEsol": 0.6, "RPBE": 0.52, "optB86b-vdW": 0.58}}, "agreement": "r²SCAN, PBEsol, RPBE and optB86b-vdW put its value against pure W from 0.58 to 0.72 eV, a spread of 24% of r²SCAN's value.", "in r²SCAN": {"guest's nearest atoms' distances, Å": {"C": [2.06, 2.16, 2.16]}, "guest's Bader charge, e": -0.12, "guest's Bader volume, Å³": 15.1, "guest's moment, μB": 0.0, "relaxation volume, Å³": -0.2, "those distances in the perfect crystal, Å": {"C": [2.1, 2.12, 2.12]}, "guest's distance from the site, Å": 0.18, "largest move of a host atom, Å": 0.14, "strain energy of the fixed cell, eV": 0.0, "atoms around the guest (x y z from it, Å)": "C -0.91 -1.58 0.97; C 1.69 -0.13 -1.33; C -0.96 1.40 -1.34; W -1.80 -0.15 2.22; W 0.77 -1.63 2.22; W 0.87 1.51 2.29; W -0.10 2.91 -0.14; W 2.57 1.36 -0.14; W 0.81 1.40 -2.49; W -2.66 1.41 -0.14; W 2.56 -1.60 -0.14; W -1.83 -0.03 -2.58; W 0.89 -1.59 -2.58; W -2.71 -1.63 -0.09; W -0.06 -3.16 -0.09; C 1.68 2.91 0.98"}}, "on the C site": {"solution energy, eV": {"against pure C": {"r²SCAN": 4.16, "PBEsol": 4.49, "RPBE": 4.18, "optB86b-vdW": 4.24}, "W-rich": {"r²SCAN": 4.07, "PBEsol": 4.28, "RPBE": 4.07, "optB86b-vdW": 4.08}, "C-rich": {"r²SCAN": 4.16, "PBEsol": 4.49, "RPBE": 4.18, "optB86b-vdW": 4.24}}, "agreement": "r²SCAN, PBEsol, RPBE and optB86b-vdW put its value against pure C from 4.16 to 4.49 eV, a spread of 8% of r²SCAN's value.", "in r²SCAN": {"guest's nearest atoms' distances, Å": {"W": [2.32, 2.32, 2.32, 2.85, 2.85, 2.85]}, "guest's Bader charge, e": -0.99, "guest's Bader volume, Å³": 16.1, "guest's moment, μB": 0.0, "relaxation volume, Å³": 13.4, "those distances in the perfect crystal, Å": {"W": [2.1, 2.1, 2.1, 2.1, 2.1, 2.1]}, "guest's distance from the site, Å": 1.18, "largest move of a host atom, Å": 0.6, "strain energy of the fixed cell, eV": 0.15, "atoms around the guest (x y z from it, Å)": "W 1.16 2.00 0.15; W 1.16 -2.00 0.15; W -2.31 0.00 0.15; W -0.81 1.40 2.35; W 1.62 0.00 2.35; W -0.81 -1.40 2.35; W -0.90 -1.56 -2.43; W -0.90 1.56 -2.43; W 1.80 0.00 -2.43; C -2.65 -1.53 -1.21; C -2.65 1.53 -1.21; C 0.00 3.06 -1.21; C 0.00 -3.06 -1.21; C 2.65 1.53 -1.21; C 2.65 -1.53 -1.21; W -1.71 2.96 0.02; W -1.71 -2.96 0.02; W 3.42 0.00 0.02", "each Wyckoff site's energy over the lowest, with the quicker settings, eV": [["1a", 0.0], ["2d", 0.77]]}}, "added, as an interstitial": {"solution energy, eV": {"r²SCAN": 3.96, "PBEsol": 4.02, "RPBE": 4.03, "optB86b-vdW": 3.83}, "agreement": "r²SCAN, PBEsol, RPBE and optB86b-vdW put it from 3.83 to 4.03 eV, a spread of 5% of r²SCAN's value.", "in r²SCAN": {"form": "The guest lies off the sites, 2.11 Å from the nearest.", "guest's nearest atoms' distances, Å": {"C": [2.15, 2.15], "W": [2.49, 2.49, 2.49, 2.49, 2.49, 2.49]}, "guest's Bader charge, e": -0.46, "guest's Bader volume, Å³": 13.6, "guest's moment, μB": 0.0, "relaxation volume, Å³": 13.6, "atoms around the guest (x y z from it, Å)": "C 0.00 0.00 -2.15; C 0.00 0.00 2.15; W -1.04 1.79 -1.39; W 1.04 1.79 1.39; W -2.07 0.00 1.39; W 2.07 0.00 -1.39; W -1.04 -1.80 -1.39; W 1.03 -1.80 1.39; C 0.00 3.02 0.00; C -2.62 1.51 0.00; C 2.62 1.51 0.00; C -2.62 -1.51 0.00; C 2.62 -1.51 0.00; C 0.00 -3.02 0.00", "strain energy of the fixed cell, eV": 0.15}}}, "compared": {"W-rich": {"lowest of these sites": {"r²SCAN": "W site", "PBEsol": "W site", "RPBE": "W site", "optB86b-vdW": "W site"}, "each route's highest saddle over the guest on its lowest site, eV": {"as an interstitial": {"r²SCAN": 4.92, "PBEsol": 4.81, "RPBE": 4.89, "optB86b-vdW": 4.65}, "by W vacancies": {"r²SCAN": 4.08, "PBEsol": 4.51, "RPBE": 4.0, "optB86b-vdW": 4.27}}, "lowest of these routes": {"r²SCAN": "by W vacancies", "PBEsol": "by W vacancies", "RPBE": "by W vacancies", "optB86b-vdW": "by W vacancies"}}, "C-rich": {"lowest of these sites": {"r²SCAN": "W site", "PBEsol": "W site", "RPBE": "W site", "optB86b-vdW": "W site"}, "each route's highest saddle over the guest on its lowest site, eV": {"as an interstitial": {"r²SCAN": 4.96, "PBEsol": 4.92, "RPBE": 4.94, "optB86b-vdW": 4.73}, "by W vacancies": {"r²SCAN": 4.04, "PBEsol": 4.41, "RPBE": 3.95, "optB86b-vdW": 4.19}}, "lowest of these routes": {"r²SCAN": "by W vacancies", "PBEsol": "by W vacancies", "RPBE": "by W vacancies", "optB86b-vdW": "by W vacancies"}}}, "run_times": ["r²SCAN relaxation of the perfect supercell, in our DFT code (108 atoms): 67 s on 16 vCPUs (AMD EPYC).", "r²SCAN single points at the full cutoff, on the fine mesh with a search for lower electronic states, and on the coarse mesh, in our DFT code (108 atoms): 324 s on 32 vCPUs (AMD EPYC).", "single points in PBEsol, RPBE, optB86b-vdW, in our DFT code (108 atoms): 104 s on 8 vCPUs (AMD EPYC).", "relaxations of a reference crystal or molecule in each functional, in our DFT code, 8 runs (1 to 9 atoms): 5 to 50 s each on 8 vCPUs (AMD EPYC).", "a search for single sites' forms with the learned potential PET-OMat-S 1.0, which only proposes structures, 2 runs (108 atoms): 64 to 158 s each on 4 vCPUs (AMD EPYC).", "r²SCAN relaxations of one site, in our DFT code, 2 runs (108 atoms): 228 to 747 s each on 8 vCPUs (AMD EPYC 9755).", "r²SCAN single points at the full cutoff, on the fine mesh with a search for lower electronic states, and on the coarse mesh, in our DFT code, 6 runs (108 to 109 atoms): 32 to 37 s each on one H100.", "single points in PBEsol, RPBE, optB86b-vdW, in our DFT code, 3 runs (108 to 109 atoms): 10 to 25 s each on one H100.", "a search for forms and paths with the learned potential PET-OMat-S 1.0, which only proposes structures (109 atoms): 843 s on 8 vCPUs (AMD EPYC).", "a stretch of the search for the lowest path, which is many r²SCAN relaxations and elastic bands, in our DFT code (109 atoms): 140 s on one H100."]}